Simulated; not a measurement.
{"formula": "La4GaAl3", "space_group": "Pmm2", "property": "magnetic ground state among collinear orders", "method": {"name": "r²SCAN", "program": "dft", "known_error": "On metals with no moment on V to Ni or in an f shell in our tests, it told rightly whether a magnet has a net moment or is an antiferromagnet in 4 of 7, gave moments to 7 of 18 that have no magnetic order, and made weak magnets' moments several times too large. Its competing phases and elements may have used any of our builds. Put on one zero, their energies agreed within 0.13 meV per atom in nine of ten, but about one magnetic run in fifty ended in another state."}, "notes": ["The moments are spins alone, and a site's is that within a sphere whose radius is about 0.4 of its atom's shortest bond.", "A label such as La2 counts that element's sites, in the structure's order."], "caution": "Some of these results are doubtful; see the notes after them.", "values": {"magnetic_order": "antiferromagnetic", "kind_of_order_is_decided_in_this_method": true, "net_moment_μB_per_formula_unit": 0.0, "site_moments_μB": {"La2": [0.01, -0.01], "La4": [0.06, -0.06], "Al3": [0.01, -0.01]}, "list_of_orders": [{"order": "parallel spins", "energy_meV_per_magnetic_atom": 0}, {"order": "an opposed order", "energy_meV_per_magnetic_atom": 0.1}, {"order": "the ground state's order (spins opposed in all of the La4–La4 pairs at 4.67 Å)", "energy_meV_per_magnetic_atom": 0.8}]}, "structure": {"cell": {"a": 4.33, "b": 4.673, "c": 11.621}, "sites": [["La", "1a", 0, 0, 0], ["La", "1b", 0, 0.5, 0.4901], ["La", "1c", 0.5, 0, 0.715], ["La", "1d", 0.5, 0.5, 0.2139], ["Ga", "1a", 0, 0, 0.2872], ["Al", "1b", 0, 0.5, 0.7884], ["Al", "1c", 0.5, 0, 0.4156], ["Al", "1d", 0.5, 0.5, 0.9206]], "relaxed_in": "r²SCAN", "starting_structure": "a calculated one from the Alexandria database"}, "ground_state": {"method": "r²SCAN", "program": "dft", "energy_above_hull_meV_per_atom": 37}, "notes_on_the_results": {"notes": ["By their coarse meshes of k-points, the list's energies can be several meV off.", "Spins are parallel out to 4.33 Å, and opposed in all of the La4–La4 pairs at 4.67 Å and in all at 6.37 Å. Each spin is spread over several atoms or lies between them. The spin density's absolute value adds up to 0.72 μB per formula unit, and the moments within atomic spheres, without their signs, to 0.09. The state that counts as parallel spins has a net moment of 0.57 μB per formula unit, though part of that state's own spin density is opposed, so that its absolute value adds up to 0.78. DFT often gives a metal weak moments that the real one lacks, so this one's may not be real.", "This is the lowest state found from 17 collinear starts. The list's distances and energies, per magnetic atom, are from rougher runs with fewer k-points, on the structure relaxed from parallel spins. With the full k-points, and relaxed only where that promised a gain, this state lies 2.8 meV per magnetic atom below parallel spins. Relaxing this order promised next to no gain, so its structure is the one to which the parallel start relaxed. Most of the moment lies outside the spheres of the atoms that count as magnetic, so these energies aren't couplings between those atoms' spins. The list leaves out the starts that lost their opposed spins, or that were compared only on other k-points, and some higher states. The atoms that count as magnetic here are 1/4 of the La."]}}